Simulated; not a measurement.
{"formula": "K2Te", "space_group": "Fm-3m", "property": "point defect", "of": {"defect": "Te vacancy"}, "method": {"name": "HSE06 supercell at one k-point, with the atoms held where r²SCAN+rVV10 left them after a search in PBEsol, and corrected for its size", "program": "VASP 6.6.1, with our DFT code for the band gap and the permittivities, and pydefect 0.10.1 for the correction", "known_error": "Seven anion vacancies' levels were 0.5 eV from measured ones on average."}, "notes": ["Charges from +2 to 0 were calculated, in a supercell of 48 atoms whose images lie 14.1 Å apart. There, at one mean-value k-point, away from Γ, VASP relaxed six defect structures with PBEsol, and then, with r²SCAN+rVV10, the best at each charge that the defect held. A relaxation stops, often at its first step in the second functional, once it is predicted to gain under 4 meV more in the first or 8 meV in the second, and that gain is counted. One that runs out of steps may have up to 50 meV left. The size correction (after Kumagai and Oba) uses a static permittivity of 5.4.", "The remaining notes are on the crystal's structure and ground state.", "The gap in r²SCAN+rVV10 is typically 20 to 30% too narrow, by our tests.", "With spin–orbit coupling a gap in r²SCAN+rVV10 is usually too narrow, so it needn't be nearer the real one than the gap without."], "caution": "Some of these results are doubtful; see the notes after them.", "values": {"host_band_gap_eV": 2.99, "stable_charges": [2, 1, 0], "further_charges_may_be_stable": true, "transition_levels": [{"charges": "+2/+1", "above_valence_band_eV": 1.07, "below_conduction_band_eV": 1.93}, {"charges": "+1/0", "above_valence_band_eV": 2.18, "below_conduction_band_eV": 0.81}]}, "structure": {"cell": {"a": 8.12}, "sites": [["K", "8c", 0.25, 0.25, 0.25], ["Te", "4a", 0, 0, 0]], "relaxed_in": "r²SCAN+rVV10", "starting_structure": "a measured one from the Crystallography Open Database"}, "ground_state": {"method": "r²SCAN+rVV10", "program": "our DFT code", "energy_above_hull_meV_per_atom": 0, "magnetic_order": "none"}, "notes_on_the_results": {"notes": ["VASP then ran HSE06 on three of the defect's structures and on the perfect cell, with the atoms held. Those are the states that were stable in r²SCAN or might become so, and the hybrid hasn't tested any other charge. The valence-band top is the perfect cell's highest level, moved by r²SCAN's step from its k-point to the true top, and the gap of 3.0 eV is HSE06's by our DFT code. These values leave out spin–orbit coupling, which narrows the ground state's gap by 0.21 eV.", "As the Fermi level rises through the gap, the defect's charge goes from +2 to +1, then 0. (+2/+1) lies 1.07 eV above the valence-band top and 1.93 eV below the conduction-band bottom. (+1/0) lies 2.18 eV above the valence-band top and 0.81 eV below the conduction-band bottom. No negative state was found to be stable in the gap.", "Counting from the valence-band top, the study from r²SCAN+rVV10's energies, in the same gap, has (+2/+1) at 0.89 eV; (+1/0) at 2.15 eV.", "At a charge of +2, its 8 nearest K (at first 3.52 Å away) move about 0.45 Å outwards. At a charge of +1, with one unpaired electron and 65% of the atoms' spin on eight K, its 8 nearest K (at first 3.52 Å away) move about 0.2 Å outwards. At a charge of 0, its 8 nearest K (at first 3.52 Å away) move about 0.05 Å outwards.", "No run was made at a negative charge, since the search stops where PBEsol shows no level of the defect's own for more electrons, so such a state isn't ruled out.", "HSE06 often makes so wide a gap too narrow, by a few tenths of an eV or, in the widest, by over 2 eV, so levels may lie further from one edge or both than is given, and one just inside the true gap may be missed.", "Another form of this crystal is 1 meV per atom lower, so this one may be unstable to a distortion that this supercell can't hold."]}, "run_times": {"this_property": ["Our DFT code, r²SCAN single point, 2 runs (3 atoms): 4 s (4×4×4 k-mesh) and 4 s (7×7×7 k-mesh) on 4 vCPUs (AMD EPYC).", "Our DFT code, r²SCAN single point with band energies, 2 runs (3 atoms, 4×4×4 k-mesh): 3 s (bands at 12 k-points) and 4 s (bands at 33 k-points) on 4 vCPUs (AMD EPYC).", "Our DFT code, HSE06 single point with band energies (3 atoms, 4×4×4 k-mesh, bands at 1 k-point): 10 s on 16 vCPUs (AMD EPYC).", "Our DFT code, r²SCAN single point with band energies (3 atoms, 5×5×5 k-mesh, bands at 4 k-points): 5 s on 4 vCPUs (AMD EPYC).", "Our DFT code, r²SCAN DFPT Γ-point phonons, permittivity and Born charges with their ground state (3 atoms, 5×5×5 k-mesh, further k-points of its own for the field's response): 17 s on 4 vCPUs (AMD EPYC).", "pydefect, finite-size charge corrections, 8 runs: 1 to 3 s each on 4 vCPUs, summing to 20 s.", "Its runs, timed or not, include those on the perfect crystal, and the semilocal search for the defect's structures."]}}